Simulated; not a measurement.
{"formula": "SrBi2Nb2O9", "space_group": "Cmc2_1", "property": "surface energy and band edges", "of": {"face": "(1 0 0)", "termination": "half a plane of O, with Bi at 1.25 Å beneath it as cut"}, "method": {"name": "r²SCAN on a slab, with HSE06 for the band edges that are marked so", "program": "dft", "known_error": "In our tests on ten faces, ionisation energies were on average 0.4 eV off in HSE06 and 0.8 in r²SCAN, and up to 1.1 and 1.7 too low (MgO), and seven faces' affinities 0.3 and 0.4 eV off on average, and up to 0.9 and 1.2; the surface energy is untested."}, "notes": ["The band edges are the crystal's own, and leave out the face's states in the gap.", "The cut leaves half of one plane on each side, and a face that ends in a whole plane can have very different values.", "The cut breaks 25.7 Bi–O (2.23 to 2.67 Å) bonds per nm², for the two new faces together.", "The slab is bare and stoichiometric. A learned potential (PET-OMat) chose its cut and starting positions, from which r²SCAN relaxed it, with its middle held. A reconstruction may have been missed."], "structure": {"cell": {"a": 24.981, "b": 5.573, "c": 5.591}, "sites": [["Sr", "4a", 0, 0.25, 0], ["Bi", "8b", 0.1998, 0.2188, 0.078], ["Nb", "8b", 0.0835, 0.2504, 0.4966], ["O", "4a", 0, 0.297, 0.4636], ["O", "8b", 0.0675, 0.0188, 0.7378], ["O", "8b", 0.0847, 0.4754, 0.1987], ["O", "8b", 0.1567, 0.1833, 0.4613], ["O", "8b", 0.2501, 0.479, 0.2829]], "relaxed_in": "r²SCAN", "starting_structure": "a calculated one from the Materials Project", "slab": {"atoms": 56, "thickness_A": 25.0, "surface_cell": {"a": 5.57, "b": 5.59, "gamma": 90.0}}}, "values": {"surface_energy_J_per_m2": 0.94, "ionisation_energy_eV": 7.86, "electron_affinity_eV": 5.04, "ionisation_energy_hse06_eV": 8.48, "electron_affinity_hse06_eV": 4.84, "gap_at_face_eV": 2.64, "filled_surface_states_above_valence_top_eV": 0.17, "tensile_surface_stress_averaged_over_directions_N_per_m": -0.7, "outer_atoms_move_out_from_slab_middle_A": {"O": 0.02}}, "ground_state": {"method": "r²SCAN", "program": "dft", "energy_above_hull_meV_per_atom": 0, "magnetic_order": "none"}, "notes_on_the_results": {"notes": ["The values leave out spin–orbit coupling, which takes the crystal's gap from 2.82 to 2.84 eV, and can move both band edges.", "The remaining notes are on the crystal's structure and ground state.", "Without spin–orbit coupling, a wide gap in r²SCAN of an oxide of Bi is typically within about 10% of the measured edge of absorption."]}, "run_times": {"this_property": ["The learned potential PET-OMat, first guess at the structure, which DFT may not use (28 atoms): 8 s on 4 vCPUs (Intel Xeon).", "The learned potential PET-OMat, screening and relaxations of candidate slabs, 4 runs: from 2.3 min (at most 128 atoms, 1 face) to 8.3 min (at most 128 atoms, 13 faces) on 16 vCPUs, summing to 18 min.", "r²SCAN relaxation in a fixed cell (56 atoms, 6 k-points, cell with vacuum, 10 steps): 5 s on one H100 GPU.", "r²SCAN relaxation in a fixed cell (56 atoms, 6 k-points, cell with vacuum, 10 steps): 83 s on 16 vCPUs (AMD EPYC).", "r²SCAN single point, 3 runs: from 80 s (28 atoms, 40 k-points) to 2.3 min (56 atoms, 8 k-points, cell with vacuum) on 4 vCPUs (Intel Xeon), summing to 4.9 min.", "r²SCAN relaxation in a fixed cell, 6 runs (cell with vacuum): from 16 s (28 atoms, 9 k-points, 6 steps) to 3.5 min (140 atoms, 6 k-points, 13 steps) on 16 vCPUs (AMD EPYC), summing to 7.9 min.", "r²SCAN single point, 5 runs (cell with vacuum): from 25 s (56 atoms, 16 k-points) to 73 s (140 atoms, 8 k-points) on 16 vCPUs (AMD EPYC), summing to 3.8 min.", "r²SCAN single point, 6 runs: from 21 s (28 atoms, 9 k-points, cell with vacuum) to 36 s (56 atoms, 3 k-points, cell with vacuum) on 4 vCPUs (AMD EPYC), summing to 3.0 min.", "r²SCAN single point with band energies, 4 runs (cell with vacuum): from 61 s (56 atoms, 16 k-points, bands at 28 k-points) to 5.0 min (140 atoms, 8 k-points, bands at 18 k-points) on 16 vCPUs (AMD EPYC), summing to 9.4 min.", "r²SCAN single point with band energies (28 atoms, 36 k-points, bands at 1 k-point): 23 s on 4 vCPUs (AMD EPYC).", "HSE06 single point (28 atoms, 36 k-points): 54 s on 16 vCPUs (AMD EPYC).", "HSE06 single point with band energies (28 atoms, 36 k-points, bands at 1 k-point): 72 s on 16 vCPUs (AMD EPYC).", "HSE06 single point, 3 runs (cell with vacuum): from 54 s (28 atoms, 9 k-points) to 98 s (56 atoms, 3 k-points) on 16 vCPUs, summing to 4.0 min.", "Together these used 13 vCPU-hours and 5 s of an H100.", "These runs were for 4 cuts of its faces together."]}}